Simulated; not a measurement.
{"material": "amorphous Sr₀.₈Y₀.₂O₁.₁ on GaN", "family": "amorphous insulators on GaN and silicon carbide", "design": {"channel": "GaN", "host": "Sr", "guest": "Y", "share": 0.2, "nitrogen": 0}, "what": "one cell of amorphous Sr₀.₈Y₀.₂O₁.₁", "formula": "Sr40Y10O55", "method": "Quenched from the melt with the learned potential PET-MAD, which also gave the vibrations, and relaxed with its cell in r²SCAN (our DFT code). The gap with vibrations is from one snapshot, so its difference from the gap at rest is noisy. A gap is at Γ. It passes over one filled level for every 20 anions, and up to as many empty ones that are spread over fewer than ten atoms. Our DFT code is version 0.2.0, and VASP is version 6.6.1, in our patched build r10. PET-MAD gives forces in two ways, as the gradient of its energy and by a quicker direct prediction, which needn't agree with it. This cell was quenched with the gradient, and the glasses in the method's own check against measurements with the direct forces. The optical permittivity is from r²SCAN in VASP.", "check_against_measurements": {"summary": "Barriers for holes were compared with 18 photoemission values from three groups, mostly of simple oxides on GaN. A change of insulator within one group's values was 0.63 eV off, against 1.03 eV for predicting no change, but among the metal oxides alone it was hardly better than predicting no change. Barriers for electrons failed the same check (1.6 eV off, no better than no change), and oxynitrides, the interface's own dipole and the other properties are unchecked.", "properties": {"barrier for holes": {"bar": "missed, with an error in a change of 0.63 eV, where 0.5 was allowed and predicting no change gives 1.03", "least_change_taken_as_resolved": "0.65 eV"}}, "failed": {"barrier for electrons": "an error in a change of 1.63 eV, against a bar of 0.50 and 1.60 for predicting no change"}}, "known_limit": "Against 12 measured cases on GaN and SiC, ten of this method's conduction edges were within about 0.8 eV, as often high as low. MgO's was about 3 eV too low, and that of an oxide of Al and Ti 1.5 eV too high. So a change in the barrier for electrons between insulators was no better than predicting none.", "caveats": ["By our own rule, a cell is partly crystallised if its cations' strongest Bragg peak is over half a perfect crystal's. Glassy ones have 0.15 to 0.4 of it, and some lie between.", "The hybrid's gaps of these glasses can miss those of real films by about 2 eV either way. Silica's is 9.9 eV against a measured 8.9 (Afanas'ev and Stesmans, 2000), and MgO's barriers on GaN are 2.3 eV for holes and 0.1 for electrons, against a measured 1.2 and 2.8 (Supardan and colleagues, 2019)."], "quench_ps": 13.8, "partly_crystallised": false, "density_g_cm3": 4.398, "optical_permittivity_zz": 3.357, "gap_ev": {"r2scan": 2.773, "hse06": 3.717, "dielectric_dependent_pbe0": 4.836, "dielectric_dependent_pbe0_with_vibrations": 4.723}, "cations": {"Sr": {"anions_around": 5.225, "median_bond_angstrom": 2.513}, "Y": {"anions_around": 5.1, "median_bond_angstrom": 2.232}}, "largest_force_left_ev_angstrom": 0.043, "structure_from_learned_potential": {"lattice_angstrom": [[12.636, 0.0, 0.0], [0.0, 12.636, 0.0], [0.0, 0.0, 12.636]], "sites_fractional": [["Sr", 0.9325, 0.8642, 0.858], ["O", 0.1064, 0.5603, 0.5742], ["O", 0.6016, 0.4585, 0.789], ["Sr", 0.3047, 0.6422, 0.9403], ["Sr", 0.6562, 0.7847, 0.333], ["O", 0.2431, 0.0059, 0.7173], ["O", 0.103, 0.4975, 0.8032], ["Sr", 0.2381, 0.4544, 0.6718], ["O", 0.6034, 0.6016, 0.3661], ["O", 0.1353, 0.7188, 0.8838], ["O", 0.8592, 0.0061, 0.9611], ["O", 0.6115, 0.3044, 0.6001], ["O", 0.1869, 0.529, 0.0594], ["O", 0.3834, 0.7914, 0.796], ["Sr", 0.0668, 0.1548, 0.3752], ["Sr", 0.8236, 0.0007, 0.3791], ["Sr", 0.0895, 0.783, 0.0515], ["Y", 0.2297, 0.8607, 0.8279], ["Sr", 0.3406, 0.9701, 0.3572], ["Sr", 0.2803, 0.2261, 0.2055], ["O", 0.1945, 0.1493, 0.0438], ["Sr", 0.7082, 0.2001, 0.2149], ["Sr", 0.4731, 0.1733, 0.0142], ["Sr", 0.9157, 0.1499, 0.6786], ["Y", 0.0857, 0.6584, 0.7294], ["Y", 0.7531, 0.2519, 0.4824], ["O", 0.7532, 0.0924, 0.5487], ["Sr", 0.8424, 0.66, 0.1611], ["O", 0.9004, 0.9586, 0.6934], ["O", 0.5861, 0.945, 0.7043], ["O", 0.0349, 0.7051, 0.2131], ["O", 0.6344, 0.2666, 0.0351], ["Sr", 0.5417, 0.8799, 0.8715], ["Sr", 0.4288, 0.6653, 0.4193], ["O", 0.3931, 0.3749, 0.2925], ["Sr", 0.9519, 0.4627, 0.661], ["O", 0.7438, 0.1966, 0.7953], ["O", 0.2186, 0.2736, 0.743], ["O", 0.6725, 0.7922, 0.1402], ["Sr", 0.5434, 0.9448, 0.1583], ["Sr", 0.5219, 0.4249, 0.9638], ["O", 0.4226, 0.5918, 0.0934], ["Sr", 0.4484, 0.3547, 0.7103], ["Sr", 0.0002, 0.5537, 0.9538], ["Sr", 0.6212, 0.4966, 0.5235], ["Sr", 0.3236, 0.7448, 0.1957], ["O", 0.928, 0.4796, 0.1243], ["Sr", 0.7614, 0.6173, 0.7927], ["O", 0.6396, 0.3135, 0.3617], ["O", 0.6642, 0.5091, 0.0858], ["Sr", 0.183, 0.7156, 0.4861], ["Sr", 0.4629, 0.2467, 0.4379], ["Sr", 0.248, 0.4152, 0.4105], ["Sr", 0.5896, 0.6697, 0.0421], ["O", 0.4409, 0.5527, 0.5757], ["O", 0.3325, 0.8242, 0.4782], ["O", 0.3849, 0.0603, 0.1641], ["O", 0.4637, 0.8247, 0.2844], ["O", 0.8558, 0.2163, 0.0747], ["O", 0.688, 0.0203, 0.2534], ["O", 0.3102, 0.835, 0.0178], ["O", 0.3647, 0.346, 0.0562], ["O", 0.9799, 0.0159, 0.2388], ["O", 0.8519, 0.8181, 0.2868], ["O", 0.7808, 0.549, 0.6102], ["O", 0.9243, 0.7032, 0.7244], ["O", 0.6125, 0.7095, 0.8597], ["Y", 0.74, 0.9429, 0.6302], ["Sr", 0.8762, 0.7113, 0.5318], ["O", 0.3606, 0.4918, 0.8314], ["Y", 0.7304, 0.3578, 0.7333], ["Sr", 0.947, 0.3136, 0.2134], ["Sr", 0.4806, 0.6257, 0.7448], ["O", 0.8617, 0.21, 0.3526], ["Y", 0.0231, 0.8534, 0.2952], ["Y", 0.3257, 0.4764, 0.1619], ["O", 0.0321, 0.8277, 0.4628], ["O", 0.1201, 0.9487, 0.9505], ["O", 0.4171, 0.0972, 0.5622], ["O", 0.0773, 0.1271, 0.5593], ["O", 0.2677, 0.5867, 0.3102], ["O", 0.4442, 0.2014, 0.8307], ["O", 0.9116, 0.7289, 0.9995], ["Sr", 0.0764, 0.9427, 0.6091], ["Sr", 0.0047, 0.0883, 0.0519], ["O", 0.8528, 0.3141, 0.6082], ["O", 0.327, 0.3234, 0.5527], ["Y", 0.2541, 0.1665, 0.5855], ["O", 0.8492, 0.4496, 0.836], ["Sr", 0.5788, 0.4575, 0.2499], ["O", 0.2592, 0.1513, 0.3943], ["Sr", 0.3962, 0.9119, 0.6296], ["Sr", 0.5643, 0.1318, 0.6949], ["Sr", 0.8033, 0.9182, 0.1249], ["Sr", 0.2231, 0.3814, 0.9197], ["O", 0.1715, 0.7916, 0.6739], ["O", 0.1235, 0.3377, 0.2796], ["O", 0.6041, 0.0272, 0.9893], ["O", 0.7458, 0.8413, 0.5014], ["Sr", 0.2593, 0.1347, 0.8509], ["Y", 0.2484, 0.9835, 0.0873], ["O", 0.1949, 0.8947, 0.2245], ["Sr", 0.0871, 0.5333, 0.225], ["Sr", 0.7887, 0.3925, 0.0117], ["Y", 0.7389, 0.1312, 0.9539]]}, "structure_after_r2scan": {"lattice_angstrom": [[12.478, -0.416, -0.269], [-0.416, 12.783, -0.035], [-0.269, -0.035, 12.504]], "sites_fractional": [["Sr", 0.9335, 0.8701, 0.8527], ["O", 0.1221, 0.5498, 0.5927], ["O", 0.6175, 0.4573, 0.794], ["Sr", 0.2805, 0.6036, 0.9356], ["Sr", 0.6575, 0.788, 0.3187], ["O", 0.2543, 0.0106, 0.701], ["O", 0.1158, 0.5135, 0.8285], ["Sr", 0.2112, 0.4133, 0.7083], ["O", 0.6146, 0.5999, 0.3501], ["O", 0.1501, 0.7319, 0.8998], ["O", 0.8658, 0.0083, 0.9578], ["O", 0.6142, 0.3055, 0.5902], ["O", 0.1626, 0.5053, 0.0799], ["O", 0.3848, 0.7617, 0.8402], ["Sr", 0.0654, 0.1564, 0.3662], ["Sr", 0.8267, 0.0013, 0.3808], ["Sr", 0.076, 0.7949, 0.0546], ["Y", 0.2532, 0.8678, 0.8395], ["Sr", 0.3587, 0.9767, 0.3534], ["Sr", 0.2939, 0.2353, 0.213], ["O", 0.1935, 0.1662, 0.048], ["Sr", 0.699, 0.1821, 0.2139], ["Sr", 0.482, 0.1434, 0.9976], ["Sr", 0.9662, 0.1665, 0.6912], ["Y", 0.105, 0.6637, 0.7374], ["Y", 0.7587, 0.2473, 0.4842], ["O", 0.733, 0.0901, 0.5331], ["Sr", 0.8027, 0.6502, 0.1428], ["O", 0.9012, 0.9713, 0.693], ["O", 0.5778, 0.9507, 0.7018], ["O", 0.0869, 0.7148, 0.2301], ["O", 0.6351, 0.2576, 0.0418], ["Sr", 0.5505, 0.8815, 0.8732], ["Sr", 0.4417, 0.6612, 0.4162], ["O", 0.3974, 0.3849, 0.3089], ["Sr", 0.953, 0.4724, 0.6674], ["O", 0.7266, 0.2029, 0.7994], ["O", 0.1279, 0.2571, 0.7886], ["O", 0.6508, 0.785, 0.117], ["Sr", 0.5321, 0.9348, 0.1485], ["Sr", 0.5011, 0.3922, 0.9439], ["O", 0.3851, 0.6231, 0.1084], ["Sr", 0.4613, 0.379, 0.6878], ["Sr", 0.995, 0.5519, 0.9653], ["Sr", 0.6357, 0.4935, 0.5056], ["Sr", 0.2954, 0.7465, 0.2275], ["O", 0.9046, 0.4865, 0.1387], ["Sr", 0.7686, 0.6179, 0.7996], ["O", 0.6452, 0.3074, 0.3536], ["O", 0.6455, 0.5146, 0.0705], ["Sr", 0.1776, 0.7033, 0.484], ["Sr", 0.4722, 0.2473, 0.4345], ["Sr", 0.255, 0.4171, 0.4312], ["Sr", 0.5532, 0.6613, 0.0176], ["O", 0.4653, 0.5452, 0.5668], ["O", 0.3292, 0.8133, 0.4599], ["O", 0.4012, 0.0799, 0.1741], ["O", 0.4674, 0.8281, 0.2863], ["O", 0.8655, 0.2193, 0.0759], ["O", 0.6912, 0.9992, 0.2475], ["O", 0.3644, 0.9773, 0.9469], ["O", 0.3537, 0.3653, 0.0672], ["O", 0.9835, 0.0132, 0.2441], ["O", 0.8571, 0.803, 0.2649], ["O", 0.7894, 0.5473, 0.6107], ["O", 0.9448, 0.7114, 0.7204], ["O", 0.6263, 0.7188, 0.8429], ["Y", 0.7344, 0.9534, 0.6276], ["Sr", 0.8675, 0.7178, 0.5349], ["O", 0.3686, 0.4843, 0.8214], ["Y", 0.7364, 0.3574, 0.7324], ["Sr", 0.9368, 0.3216, 0.2232], ["Sr", 0.481, 0.6285, 0.7428], ["O", 0.861, 0.203, 0.3541], ["Y", 0.0244, 0.8526, 0.2965], ["Y", 0.3143, 0.4874, 0.1781], ["O", 0.0292, 0.818, 0.4638], ["O", 0.1276, 0.9506, 0.9473], ["O", 0.422, 0.0782, 0.5349], ["O", 0.0823, 0.1099, 0.5481], ["O", 0.2646, 0.5806, 0.3303], ["O", 0.438, 0.2263, 0.8235], ["O", 0.9025, 0.7199, 0.9918], ["Sr", 0.0741, 0.9311, 0.6147], ["Sr", 0.0073, 0.091, 0.0635], ["O", 0.8653, 0.3101, 0.6156], ["O", 0.3134, 0.3034, 0.5742], ["Y", 0.2618, 0.139, 0.5617], ["O", 0.858, 0.4519, 0.8424], ["Sr", 0.5783, 0.4464, 0.2375], ["O", 0.2609, 0.1446, 0.3849], ["Sr", 0.3896, 0.9032, 0.6196], ["Sr", 0.5552, 0.136, 0.691], ["Sr", 0.792, 0.9129, 0.1114], ["Sr", 0.1789, 0.3456, 0.9676], ["O", 0.1973, 0.7941, 0.6756], ["O", 0.1236, 0.3414, 0.2888], ["O", 0.6251, 0.0235, 0.9967], ["O", 0.7456, 0.8482, 0.4984], ["Sr", 0.2561, 0.1352, 0.8409], ["Y", 0.2573, 0.0108, 0.0752], ["O", 0.2026, 0.9064, 0.1971], ["Sr", 0.0737, 0.5367, 0.2426], ["Sr", 0.7704, 0.3956, 0.0097], ["Y", 0.7521, 0.1339, 0.9533]]}, "run_times": ["r²SCAN and HSE06 on the channel's crystal in our DFT code (4 atoms): 11 s on 16 vCPUs (Intel Xeon).", "melt and quench of the insulator on the channel with PET-MAD, 10 runs (282 atoms): 878 to 1,743 s each on 16 vCPUs (AMD EPYC, Intel Xeon).", "r²SCAN relaxation of the stack in our DFT code, 10 runs (372 atoms): 611 to 2,356 s each on 16 vCPUs (Intel Xeon).", "melt, quench and vibrations of the glass with PET-MAD, on its energy's gradient, 6 runs (105 atoms): 1,993 to 2,174 s each on 4 vCPUs (Intel Xeon).", "r²SCAN relaxation of the glass in our DFT code, 6 runs (105 atoms): 148 to 606 s each on 16 vCPUs (AMD EPYC, Intel Xeon).", "levels of the glass in our DFT code, once with HSE06 and twice with dielectric-dependent PBE0, 6 runs (105 atoms): 276 to 524 s each on 16 vCPUs (AMD EPYC, Intel Xeon)."]}